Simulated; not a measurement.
{"formula": "BaHfGeO5", "space_group": "C2/c", "property": "effective masses", "method": {"name": "r²SCAN without spin–orbit coupling or phonons, as the bare bands' conductivity masses, averaged over each edge's carriers at 300 K", "program": "The DFT code and BoltzTraP2 26.3.1", "known_error": "In our tests against HSE06 with spin–orbit coupling, r²SCAN's mean masses were 8% off for the electrons of 12 semiconductors and 13% off for the holes of nine, which were mostly too light."}, "notes": ["A carrier's mass is the harmonic mean over directions.", "The distance to the next band is the least at one k-point, among the states within 0.1 eV of the edge.", "Coordinates of k are in the reciprocal axes of the conventional cell.", "The remaining notes are on the crystal's structure and ground state.", "The gap in r²SCAN is typically 20 to 30% too narrow, by our tests."], "structure": {"cell": {"a": 7.142, "b": 9.547, "c": 7.619, "beta": 113.71}, "sites": [["Ba", "4e", 0, 0.3315, 0.25], ["Hf", "4a", 0, 0, 0], ["Ge", "4e", 0, 0.6875, 0.25], ["O", "4e", 0, 0.0649, 0.25], ["O", "8f", 0.0906, 0.206, 0.6108], ["O", "8f", 0.192, 0.425, 0.9054]], "relaxed_in": "r²SCAN", "starting_structure": "a calculated one from the Alexandria database"}, "values": {"electron_mass_mₑ": 0.48, "electron_masses_by_direction_mₑ": {"along b": 0.43, "at 15° from [101]": 0.44, "at 11° from [10−1]": 0.61}, "electron_density_of_states_mass_mₑ": 0.48, "effective_density_of_conduction_states_at_300_K_per_cm3": 8.2e+18, "conduction_bottom_at": "Γ", "distance_to_the_next_conduction_band_eV": 1.25, "hole_mass_mₑ": 1.5, "hole_masses_by_direction_mₑ": {"along c": 0.52, "normal to the bc plane": 24, "along b": 32}, "hole_density_of_states_mass_mₑ": 7.6, "effective_density_of_valence_states_at_300_K_per_cm3": 5.2e+20, "valence_top_at": "zone-boundary point k = (0.5, 0.5, 0)", "distance_to_the_next_valence_band_eV": 0.03}, "ground_state": {"method": "r²SCAN", "program": "dft", "energy_above_hull_meV_per_atom": 9, "magnetic_order": "none"}, "run_times": {"this_property": ["r²SCAN single point with band energies, 5 runs (16 atoms, 45 k-points): from 9 s (bands at 72 k-points) to 22 s (bands at 320 k-points) on 16 vCPUs (AMD EPYC), summing to 84 s.", "BoltzTraP2, band interpolation and Boltzmann transport (16 atoms, 6 bands, 586 irreducible k-points): 5 s on 4 vCPUs (AMD EPYC).", "Together these used 23 vCPU-minutes."]}}